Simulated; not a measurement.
{"formula": "Ta5Nb3", "space_group": "P4/mmm", "property": "Bader charges", "method": {"name": "r²SCAN, with Bader's analysis of the density", "program": "our DFT code", "known_error": "In our tests on over 100 crystals, our DFT code's and VASP's mean charges of an element differed by 0.01 e in the median, and by about 0.3 e at most, in perchlorates, where our DFT code's match a calculation with all the electrons."}, "notes": ["A Bader charge is not an oxidation state: in a salt it's usually smaller, and in an alloy it also counts how the atoms share the space.", "Our own script averages the atoms' charges, and gives any maximum of the density on a bond between two like atoms of a non-metal or metalloid to those atoms.", "Electrons between the atoms, as in an electride, count as an atom's unless the density has a maximum there.", "The values leave out spin–orbit coupling."], "structure": {"cell": {"a": 3.302, "c": 13.238}, "sites": [["Ta", "1a", 0, 0, 0], ["Ta", "2g", 0, 0, 0.2492], ["Ta", "2h", 0.5, 0.5, 0.3758], ["Nb", "1b", 0, 0, 0.5], ["Nb", "2h", 0.5, 0.5, 0.1251]], "relaxed_in": "r²SCAN", "starting_structure": "a calculated one from the Alexandria database"}, "values": {"mean_charges_e": {"Ta": -0.06, "Nb": 0.1}, "mean_basin_volumes_Å3": {"Ta": 18.6, "Nb": 17.2}}, "ground_state": {"method": "r²SCAN", "program": "our DFT code", "energy_above_hull_meV_per_atom": 9, "magnetic_order": "none"}, "run_times": {"this_property": ["Our DFT code, r²SCAN single point with Bader charges (8 atoms, 676 k-points): 30 s on 4 vCPUs (AMD EPYC)."]}}